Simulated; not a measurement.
{"formula": "RbMnO2", "space_group": "P-1", "property": "orbital make-up of the electronic states", "method": {"name": "r²SCAN+U (U = 1.7 eV on Mn), with Löwdin's projections of the states", "program": "our DFT code", "known_error": "In our tests on eleven compounds of Cr to Ni, VASP's U, which acts on other orbitals than our DFT code's, gave the d states 1 to 9 points more of the valence edge, in one made the lowest empty state another band's, and moved the d states' centre up by up to 0.4 eV and the anion's p down by up to 0.6 in the five where those were compared, while another choice of orbitals often changes a share by 10 to 60% of itself."}, "notes": ["Our DFT code projects the states on free atoms' orbitals, made orthogonal by Löwdin's method, and our own script averages over energy, so counts and shares are approximate.", "A shell's centre is the mean energy of the middle 80% of its filled states, over all its element's atoms, and its marks are the means around their 10% and 90% points. Its count includes its share of the bonds, so a formally empty shell has one too.", "What a shell has below the lowest energy that is counted, as in the 2s bands of N, O and F, is left out, so its count can be short.", "Energies are from the valence-band top, and states are counted down to −12 eV, or −17 for Rb 4p. A shell may have gaps between its marks, so its centre is a mean and needn't be a level. Weight in a distant band can pull a mark far out, and the centre too.", "The U lowers the filled states of the shell that it acts on and raises the empty ones, so these figures depend on its size.", "The shares of the highest filled and the lowest empty state are means over any states that are degenerate with them. Those within 0.3 eV can differ, since a flatter band nearby can outweigh that state.", "The rest of the states lies in shells that aren't named, such as most elements' outer s, or in no orbital, as between the atoms. Most metals' empty p shells aren't projected on, so their neighbours' counts and shares take in part of that weight.", "These states are calculated without spin–orbit coupling, which would split Rb 4p.", "The remaining notes are on the crystal's structure and ground state.", "In our tests on oxides, the gap in r²SCAN with a U missed measured ones by 0.5 eV on average, and was about as often too wide as too narrow.", "r²SCAN+U can choose the wrong magnetic order, or give one to a crystal that really has none."], "caution": "The crystal's structure or ground state is in some doubt; see the notes after the results.", "values": {"filled_shells": {"Rb 4p": {"electrons_per_atom": 5.9, "centre_eV": -10.29, "lower_mark_eV": -10.9, "upper_mark_eV": -9.9}, "Mn 3d": {"electrons_per_atom": 5.0, "centre_eV": -3.01, "lower_mark_eV": -4.9, "upper_mark_eV": -0.6}, "O 2p": {"electrons_per_atom": 5.1, "centre_eV": -2.39, "lower_mark_eV": -4.5, "upper_mark_eV": -0.6}}, "shares_within_0.3_eV_of_the_valence_band_top_percent": {"O 2p": 60, "Mn 3d": 35, "the rest": 5}, "shares_within_0.3_eV_of_the_conduction_band_bottom_percent": {"Mn 3d": 51, "O 2p": 33, "the rest": 16}, "shares_of_the_highest_filled_state_percent": {"O 2p": 56, "Mn 3d": 38, "the rest": 5}, "shares_of_the_lowest_empty_state_percent": {"Mn 3d": 53, "O 2p": 33, "the rest": 14}}, "structure": {"cell": {"a": 6.564, "b": 7.725, "c": 8.498, "alpha": 77.54, "beta": 88.49, "gamma": 78.83}, "sites": [["Rb", "2i", 0.0191, 0.457, 0.2673], ["Rb", "2i", 0.1535, 0.1113, 0.6185], ["Rb", "2i", 0.1724, 0.1291, 0.0288], ["Mn", "2i", 0.4016, 0.6729, 0.0487], ["Mn", "2i", 0.404, 0.6764, 0.3816], ["Mn", "2i", 0.4156, 0.6777, 0.7144], ["O", "2i", 0.2128, 0.763, 0.2007], ["O", "2i", 0.2277, 0.7686, 0.5365], ["O", "2i", 0.2284, 0.7772, 0.8626], ["O", "2i", 0.3888, 0.3807, 0.4464], ["O", "2i", 0.3897, 0.382, 0.1075], ["O", "2i", 0.3968, 0.3734, 0.7794]], "relaxed_in": "r²SCAN+U (U = 1.7 eV on Mn)", "starting_structure": "a calculated one from the Materials Project"}, "ground_state": {"method": "r²SCAN+U", "program": "our DFT code", "energy_above_hull_meV_per_atom": 0, "magnetic_order": "antiferromagnetic"}, "notes_on_the_results": {"notes": ["The highest energy at which Rb 4p holds most of the states is −9.80 eV, and the next band begins 4.30 eV above that.", "The remaining notes are on the crystal's structure and ground state.", "The electrons with a U may settle in several states, and this is the lowest that a search found in this cell."]}, "run_times": {"this_property": ["Our DFT code, r²SCAN+U single point with density of states (48 atoms, 36 k-points, 288-point k-mesh for the density of states, spin-polarised): 8.6 min on 16 vCPUs (AMD EPYC)."]}}